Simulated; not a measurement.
{"formula": "CaSnWO6", "space_group": "P-31c", "property": "elastic stiffness", "method": {"name": "r²SCAN, from the stresses under strains of about 1% with the atoms relaxed, at 0 K", "program": "dft", "known_error": "In our tests of r²SCAN on semiconductors and insulators without moments, the bulk modulus was typically 6% from the measured one (167 crystals), and the shear modulus 4%, mostly too high (57)."}, "notes": ["The constants are the independent ones, in Voigt's notation, with x along a and y in the plane of a and b.", "The first three moduli are a polycrystal's, as Hill's means of Reuss's and Voigt's bounds, and they give the sound speeds and the Debye temperature. The hydrostatic bulk modulus is a single crystal's, in the limit of zero pressure. The minimum conductivity is Cahill's estimate of what vibrations alone would carry in the same solid fully disordered, at high temperature, and isn't the crystal's.", "An elastically stable crystal can still have unstable vibrations.", "The values leave out spin–orbit coupling.", "The remaining notes are on the crystal's structure and ground state.", "In a wide-gap oxide of Ti, V, Nb, Ta, Mo or W, the gap in r²SCAN is typically 0 to 15% below the measured edge of absorption, by our tests."], "values": {"bulk_modulus_GPa": 106, "shear_modulus_GPa": 50.0, "young_modulus_GPa": 130, "poisson_ratio": 0.3, "elastically_stable": true, "elastic_constants_GPa": {"C11": 246, "C12": 125, "C13": 58.6, "C33": 105, "C44": 43.2, "C15": 12.2}, "density_g_per_cm3": 6.07, "hydrostatic_bulk_modulus_GPa": 92.7, "bulk_modulus_bounds_GPa": [92.7, 120], "shear_modulus_bounds_GPa": [47.0, 53.1], "universal_anisotropy_index": 0.94, "bulk_over_shear_modulus": 2.13, "young_moduli_along_x_y_z_GPa": [166, 166, 86.7], "linear_compressibilities_along_x_y_z_per_TPa": [1.45, 1.45, 7.89], "longitudinal_sound_speed_km_per_s": 5.34, "transverse_sound_speed_km_per_s": 2.87, "mean_sound_speed_km_per_s": 3.21, "debye_temperature_K": 402, "minimum_lattice_thermal_conductivity_W_per_m_K": 1.1}, "structure": {"cell": {"a": 5.296, "c": 9.887}, "sites": [["Ca", "2b", 0, 0, 0], ["Sn", "2c", "1/3", "2/3", 0.25], ["W", "2d", "2/3", "1/3", 0.25], ["O", "12i", 0.0189, 0.3803, 0.6408]], "relaxed_in": "r²SCAN", "starting_structure": "a calculated one from the Alexandria database"}, "ground_state": {"method": "r²SCAN", "program": "dft", "energy_above_hull_meV_per_atom": 135, "magnetic_order": "none"}, "run_times": {"this_property": ["r²SCAN relaxation in a fixed cell for the elastic constants, 5 runs (18 atoms, 75 k-points): from 5 s (1 step) to 21 s (6 steps) on 16 vCPUs, summing to 72 s."]}}